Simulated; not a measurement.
{"formula": "CaFeSi2O6", "space_group": "C2/c", "property": "the electronic and static permittivities, Born charges and optical vibrations at Γ", "method": {"name": "the dielectric response, starting from the crystal as relaxed in PBE0", "program": "our DFT code", "run_in": "PBE0", "as_run": ["Our DFT code calculated the response to a field and the vibrations at Γ by perturbation theory in PBE0, for the relaxed crystal, in its magnetic order. The force constants come from a coarser k-mesh than usual, on which soft polar vibrations come out too soft."], "by_quantity": ["birefringence: PBE0, of the electrons alone, at long wavelengths; in size", "refractive index: PBE0, of the electrons alone, at long wavelengths"], "in_general": "Perturbation theory gives the electronic permittivity and, except in most magnets, the Born charges. Where it can't take the ground state's functional, another stands in. Harmonic vibrations give the ions' part. Against measurements, r²SCAN's electronic permittivity was typically 5% off (HSE06's 2%), at worst 31% high or 66% low, and the top frequency 3%. Across 120 crystals, r²SCAN's static permittivity was typically 4% off below 20, and 21% above. Our DFT code gives the electrons' response and force constants. A repeat uses VASP. Our own scripts take slopes where runs give only forces or Berry phases, impose symmetry and sum rules, find the modes, and apply Gonze and Lee's formulas."}, "notes": ["Our DFT code calculated the response to a field and the vibrations at Γ by perturbation theory in PBE0, for the relaxed crystal, in its magnetic order. The force constants come from a coarser k-mesh than usual, on which soft polar vibrations come out too soft."], "structure": {"cell": {"a": 9.864, "b": 9.055, "c": 5.268, "beta": 105.1}, "sites": [["Ca", "4e", 0, 0.2022, 0.25], ["Fe", "4e", 0, 0.5921, 0.25], ["Si", "8f", 0.2118, 0.0921, 0.7649], ["O", "8f", 0.1198, 0.4092, 0.1538], ["O", "8f", 0.1356, 0.2452, 0.677], ["O", "8f", 0.1505, 0.0174, 0.0019]], "relaxed_in": "PBE0", "starting_structure": "a measured one from the Crystallography Open Database"}, "values": {"electronic_permittivity": 2.99, "static_permittivity": 9.2, "refractive_index": 1.73, "birefringence": 0.028, "lowest_optical_vibration_at_Γ_in_cm⁻¹": 105, "highest_vibration_at_Γ_without_the_longitudinal_shift_in_cm⁻¹": 1058, "highest_vibration_at_Γ_with_the_longitudinal_shift_in_cm⁻¹": 1135}, "notes_on_the_results": {"notes": ["Electronic permittivity ε∞, with the ions held: 2.97 along b, and from 2.96 to 3.05 in the plane of a and c, with a mean of 2.99. Well below the gap and above the vibrations, the mean gives a refractive index of 1.730, and the birefringence is 0.028.", "Born charges in e, as means over directions: Ca +2.45, Fe +2.31, Si +3.28, O1 −1.87 (principal values −2.33, −1.71 and −1.57), O2 −1.88 (principal values −2.59, −1.68 and −1.36), O3 −1.91 (principal values −2.86, −1.50 and −1.39).", "Static permittivity, with the ions free and the cell held: 8.23 along b, and from 7.72 to 11.7 in the plane of a and c, with a mean of 9.20. Of the 6.21 that the ions add to the mean, 1.15 comes from the vibration at 124 cm⁻¹ (kinetic energy 55% Ca, 29% O and 13% Fe), 0.89 from that at 181 cm⁻¹ (42% Fe, 30% O and 24% Ca) and 0.76 from that at 291 cm⁻¹ (40% O, 37% Ca, 12% Si and 11% Fe). The polar vibrations' mean frequency, weighted by what each adds and taken over inverse squares, is 201 cm⁻¹.", "Optical vibrations at Γ, without the longitudinal shift, run from 105 to 1058 cm⁻¹, and number 57. The lowest one's kinetic energy is 64% Ca, 13% O, 13% Si and 10% Fe, and the highest one's 57% O and 43% Si. With the field that a long polar wave brings, the highest frequency in any direction is 1135 cm⁻¹."]}, "run_times": {"this_calculation": ["Our DFT code, PBE0 DFPT Γ-point phonons with their ground state (20 atoms, 18 k-points, spin-polarised): 90 min on 16 vCPUs (Intel Xeon).", "Our DFT code, PBE0 single point (20 atoms, 40 k-points, spin-polarised): 4.9 min on 16 vCPUs (Intel Xeon).", "Our DFT code, PBE0 DFPT permittivity and Born charges with their ground state (20 atoms, 40 k-points, spin-polarised): 26 min on 32 vCPUs (AMD EPYC).", "Together these used 39 vCPU-hours."]}}